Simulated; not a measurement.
{"film": "amorphous In–Zn oxide (In:Zn = 2:1)", "defect": "one added H", "method": "Plane-wave PAW DFT in VASP 6.6.1, with the potentials In_d, Ga_d_GW, Zn, O and H, at 450 eV, in a periodic amorphous cell of about 72 metal atoms, made self-consistent at the one k-point (¼, ¼, ¼). Each run begins with a rough one in PBEsol, which in a charged cell gives a BRMIX warning, as it starts from neutral atoms. Every run is a single point at a structure that r²SCAN relaxed in our DFT code, in a cell that a learned potential had quenched. A defect's structure is a minimum from a search about one site. It needn't be the lowest there, nor its charge the stable one. The cell has one defect for about 100 O, and a uniform background cancels any charge. Its O are matched to the perfect film's by the least movement, which also names any vacant site, and a distance from the defect is from the nearest of that site and its H. r²SCAN and LAK are meta-GGAs, and HSE06 is a screened hybrid. A shift is a core electron's binding energy, as XPS sees it, less its element's mean in the perfect cell. An initial-state shift has no hole, and is that of the depth of r²SCAN's 1s level, for the metals too. A shift with the hole comes from the cost in total energy of taking an electron from one atom's O 1s, In 3d, Ga 2p or Zn 2p shell and out of the cell, while the valence electrons relax, without spin, and the atoms and the other core electrons are held. That cost less the 1s level's depth is set against its mean over eight O, or two atoms of that metal, drawn at random from the perfect cell, and the difference is added to the initial-state shift. A defect's cell is aligned with the perfect one on the levels of the half of the atoms that lie furthest from the defect. The atoms described are any hydroxyl's O, the nearest metal to any H on metal and, where electrons are trapped, the nearby metal or pair of metals whose spheres gain most s electrons in r²SCAN. Beside an H, those must also match the metals that hold the electrons in our DFT code. If that leaves no O or no metal, the most changed one is added, which is that within 4 Å whose 1s level the defect moves most, up or down. In, Ga and Zn count as bonded to O within 2.65, 2.35 and 2.5 Å, and to H within 2.45, 2.2 and 2.25, and H to O within 1.3.", "film's_making": "The film is modelled by 8 cubic, periodic and stoichiometric cells of 168 atoms, with no surface and no hydrogen of their own. A learned potential cooled each from a melt, at 30 K/ps from 1,900 to 700 K, at no pressure. Most compositions were cooled more slowly, but those like this one then tend to crystallise. r²SCAN relaxed the cells to zero pressure, though a cube keeps a shear stress of about 1 GPa, and aged them: it put a vacancy (neutral, and +2) or a proton at each O, or a hydride beside each metal atom, relaxed, undid that and relaxed again, and kept any form that was over 0.04 eV lower with no O–O or metal–metal bond. A wider search can still find lower ones. A sputtered or ALD film isn't made so, and its structure may differ.", "known_errors": "An initial-state shift can have the wrong sign beside a defect: in our first 450 or so defects, r²SCAN's hole added 0.4 to 1.0 eV at a hydroxyl, and took 0.3 to 1.0 eV from a metal with trapped electrons, 0.2 ± 0.1 from a hydride's metal and 0.1 ± 0.2 from an O beside a vacancy. Beside a charged defect that was alone, with no free carriers, the shifts would be roughly 0.2 eV higher for each positive charge and lower for each negative one, which can be 100% of them, and that isn't added. The few drawn atoms leave the zero of the shifts with a hole unsure by about 0.04 eV, or 8% of a shift of 0.5 eV. In five defects' cells, a cutoff of 600 eV or four k-points moved r²SCAN's shifts by at most 0.01 eV, or 2% of their mean size. Between gases, such shifts were within about 5% of those of PySCF with all electrons, though each metal had only two or three gases. No larger cell was tried, and no second code has repeated a film.", "lab_check": "Against hydroxyls' measured O 1s shifts in eight crystalline hydroxides and oxyhydroxides, r²SCAN's were 14% (0.16 eV) off on average, mostly too small, which passes our bar of 25%. LAK's and HSE06's were 12% off. In amorphous InGaZnO₄, ZnGa₂O₄ and ZnAl₂O₄, seven separations of O 1s from a metal's line, less the same in that metal's own oxide, were 92% (0.23 eV) off in r²SCAN, which misses that bar, though the sources themselves scatter by 0.1 to 0.3 eV. The shifts of metal–metal bonds in GaSe and InSe had the right sign and were 33% too small, but are too few for a test. No shift at a vacancy or a hydride was checked.", "series": "XPS shifts: added H atoms in amorphous In–Zn oxide (In:Zn = 2:1)", "cell": {"name": "cell 1, site 108", "atoms_with_no_defect": "In48 Zn24 O96", "side_Å": 13.05, "film's_density_g/cm³": 6.48}, "charge": "+1", "hydrogen_is": "a hydroxyl", "atoms_within_4_Å_of_the_defect_or_described_below,_by_their_numbers_in_this_cell,_xyz_in_Å": "H 168: 0.00 0.00 0.00; O 116: -0.16 0.00 -0.97; O 165: 0.53 0.83 1.80; O 121: -2.18 -0.11 1.08; Zn 56: 2.09 1.09 0.66; Zn 70: 0.01 1.96 -1.47; In 31: -2.35 -0.62 -0.97; In 17: 1.41 -1.10 -2.06; In 34: -1.57 1.75 1.76; O 96: -1.34 2.66 -0.31; O 119: 2.93 -0.18 -0.73; O 131: 1.56 -2.62 -0.55; Zn 66: -0.02 -0.73 3.04; O 126: 1.85 2.55 -0.75; O 146: -1.86 -2.69 -1.26; O 147: -2.19 0.18 -2.96; In 0: -0.15 -3.89 -0.53; O 108: 1.67 -1.72 3.13; O 138: 2.03 0.44 -3.35", "atoms": [{"line": "O 1s of atom 116", "is": "a hydroxyl's O", "neighbours_(and_how_many_O_each_metal_has)": "Zn at 2.04 Å (4 O), In at 2.21 Å (6 O), In at 2.27 Å (5 O); H at 0.981 Å", "from_the_defect_Å": 0.98, "in_the_perfect_film": "Zn at 1.91 Å (4 O), In at 2.08 Å (6 O), In at 2.12 Å (5 O)", "moved_from_there_Å": 0.11, "initial-state_shift_in_r²SCAN_eV": 1.51, "of_which_the_change_from_the_perfect_film_eV": 1.86, "shift_with_the_hole_eV": {"r²SCAN": 2.26, "LAK": 2.41, "HSE06": 2.3}}, {"line": "Zn 2p of atom 70", "is": "the most changed metal within 4 Å", "neighbours": "O at 1.91, 1.96, 2.04 and 2.06 Å; nearest metal In at 3.02 Å", "from_the_defect_Å": 2.45, "in_the_perfect_film": "O at 1.91, 1.94, 1.99 and 2.12 Å; nearest metal Zn at 3.03 Å", "moved_from_there_Å": 0.1, "initial-state_shift_in_r²SCAN_eV": 0.42, "of_which_the_change_from_the_perfect_film_eV": 0.45, "shift_with_the_hole_eV": {"r²SCAN": 0.44, "LAK": 0.47, "HSE06": 0.47}}], "other_atoms_within_4_Å": {"columns": "the atom (and its neighbours), its distance from the defect in Å, its initial-state shift in r²SCAN, and the change in that from the perfect film, in eV", "rows": ["O 165 (InZn3) 2.05 0.18 0.15", "O 121 (In2Zn2) 2.43 -0.22 0.15", "Zn 56 (4 O) 2.45 0.45 0.14", "In 31 (5 O) 2.62 0.37 0.35", "In 17 (6 O) 2.73 0.07 0.37", "In 34 (6 O) 2.94 -0.29 0.11", "O 96 (In2Zn2) 3.00 0.15 0.11", "O 119 (In3Zn) 3.02 -0.04 0.07", "O 131 (In4) 3.09 0.45 0.08", "Zn 66 (4 O) 3.13 -0.03 0.03", "O 126 (In2Zn3) 3.24 0.47 0.13", "O 146 (In4) 3.51 0.84 0.10", "O 147 (In2Zn) 3.68 0.44 0.28", "In 0 (6 O) 3.93 0.11 0.02", "O 108 (In2Zn2) 3.94 0.20 0.00", "O 138 (In4) 3.94 -0.23 0.17"]}, "initial-state_shifts_in_r²SCAN_of_the_cell's_95_O_other_than_a_hydroxyl's": {"mean_change_from_the_perfect_film_of_the_10_within_4_Å_eV": 0.13, "greatest_eV": {"here": 0.84, "at_the_same_sites_in_the_perfect_film": 0.78}, "number_over_+0.8_eV": {"here": 2, "at_the_same_sites_in_the_perfect_film": 0}}, "rough_addition_to_the_shifts_beside_the_defect_if_it_were_alone,_with_no_background_or_free_carriers,_as_a_point_charge_in_the_film's_calculated_static_permittivity_eV": 0.18, "mean_seconds_for_one_hole_on_16_vCPUs,_with_the_last_two_starting_from_r²SCAN's_orbitals": {"the start in PBEsol": 179, "r²SCAN": 328, "LAK": 371, "HSE06": 1834}, "run_times": ["r²SCAN ground state, with core levels and field gradients, in VASP, 2 runs (168 to 169 atoms): 657 to 677 s each on 16 vCPUs (AMD EPYC).", "single points with a core hole in r²SCAN, then LAK, then HSE06, in VASP, 2 runs (169 atoms): 2,457 to 2,969 s each on 16 vCPUs (AMD EPYC, Intel Xeon).", "LAK ground state, with core levels and field gradients, in VASP (169 atoms): 966 s on 16 vCPUs (AMD EPYC).", "HSE06 ground state, with core levels and field gradients, in VASP (169 atoms): 2,752 s on 16 vCPUs (AMD EPYC)."]}